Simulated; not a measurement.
{"formula": "Cs2Rb3BaCl6", "space_group": "C2/m", "property": "relaxed structure and formation energy", "method": {"name": "r²SCAN+rVV10", "program": "dft"}, "notes": ["The hull is built from a list of measured and predicted phases of these elements, in the same method. Most of those were relaxed by a learned potential and then loosely by DFT, which in a few left the potential's cell as it was.", "The states at the Fermi level are averaged over about 0.1 eV.", "A label such as Rb1 counts that element's sites, in the structure's order.", "The formation energy is relative to bcc Cs, bcc Rb, bcc Ba and Cl₂ molecules.", "Our list of phases has no other structure of this formula, so none was compared."], "caution": "Some of these results are doubtful; see the notes after them.", "values": {"formation_energy_eV_per_atom": -2.218, "energy_above_hull_meV_per_atom": 82, "cohesive_energy_eV_per_atom": 3.4, "band_gap_eV": 0.0, "states_at_fermi_level_per_eV_per_atom": 0.35, "unenhanced_sommerfeld_coefficient_mJ_per_K2_per_mol_of_atoms": 0.82, "density_g_per_cm3": 3.31, "volume_Å3_per_atom": 36.46, "magnetic_order": "none", "dimensions_of_bonding": 3, "is_polar": false, "nearest_neighbours_Å": {"Ba–Cl": 3.15, "Rb–Cl": 3.21, "Cs–Cl": 3.41}, "neighbours": {"Cs": "6 Cl (2 at 3.41, 2 at 3.42 and 2 at 3.43 Å) [CsCl₆ octahedron, angles 82 to 97°]", "Rb1": "6 Cl (2 at 3.24 and 4 at 3.39 Å) [RbCl₆ octahedron, angles 84 to 96°]", "Rb2": "6 Cl at 3.21 to 3.41 Å [RbCl₆ octahedron, angles 84 to 94°]", "Ba": "6 Cl (2 at 3.15 and 4 at 3.25 Å) [BaCl₆ octahedron, angles 86 to 94°]", "Cl1": "1 Ba at 3.15 Å, 3 Rb (2 at 3.25 and 1 at 3.41 Å) and 2 Cs at 3.43 Å", "Cl2": "3 Rb (2 at 3.21 and 1 at 3.24 Å) and 3 Cs (2 at 3.41 and 1 at 3.42 Å)", "Cl3": "2 Ba at 3.25 Å, 3 Rb (1 at 3.27 and 2 at 3.39 Å) and 1 Cs at 3.42 Å"}, "lowest_mixture_of_other_formulas": [{"formula": "CsCl", "space_group": "Pm-3m", "share_of_atoms": 0.333, "formation_energy_eV_per_atom": -2.341, "structure_is_from": "the Materials Project"}, {"formula": "RbCl", "space_group": "Pm-3m", "share_of_atoms": 0.333, "formation_energy_eV_per_atom": -2.282, "structure_is_from": "the Materials Project"}, {"formula": "Rb2BaCl4", "space_group": "I-42d", "share_of_atoms": 0.292, "formation_energy_eV_per_atom": -2.602, "structure_is_from": "the Materials Project"}, {"formula": "Ba", "share_of_atoms": 0.042}], "energy_above_that_mixture_meV_per_atom": 82}, "structure": {"cell": {"a": 20.5, "b": 4.52, "c": 9.729, "beta": 103.96}, "sites": [["Cs", "4i", 0.3342, 0, 0.1633], ["Rb", "2a", 0, 0, 0], ["Rb", "4i", 0.3298, 0, 0.6644], ["Ba", "2c", 0, 0, 0.5], ["Cl", "4i", 0.1582, 0, 0.5677], ["Cl", "4i", 0.1626, 0, 0.0973], ["Cl", "4i", 0.4941, 0, 0.7372]], "relaxed_in": "r²SCAN+rVV10", "before_relaxation": {"source": "a calculated one from the Alexandria database", "space_group": "C2/m", "cell": {"a": 20.958, "b": 4.904, "c": 10.12, "beta": 102.76}, "sites": [["Cs", "4i", 0.3359, 0, 0.159], ["Rb", "2a", 0, 0, 0], ["Rb", "4i", 0.3306, 0, 0.6677], ["Ba", "2c", 0, 0, 0.5], ["Cl", "4i", 0.1548, 0, 0.5682], ["Cl", "4i", 0.1669, 0, 0.1015], ["Cl", "4i", 0.4935, 0, 0.6925]]}}, "notes_on_the_results": {"notes": ["DFT reaches this structure both by itself and after a learned potential has taken the relaxation's first steps. No distortion of lower symmetry was looked for, except any that an order of spins or orbitals brings, so the crystal may be unstable against one.", "The crystal's relaxation moved far from the starting structure.", "Through its 6 Cl, Ba shares edges with 2 Ba. That count leaves out Cs and Rb.", "The RbCl in the mixture lies 5 meV per atom below its usual form, which is in space group Fm-3m (COD 9009736).", "No moments survive from a start with parallel spins.", "Its Fermi level lies about 0.5 eV above a gap of about 5.3 eV, with 1 electron between them for every 12 atoms."], "on_the_method": {"known_error": "On compounds with a large volume per atom in our tests, it missed measured formation enthalpies by 0.06 eV per atom and volumes by 1.7% on average. Its competing phases and elements may have used any of our builds. Put on one zero, their energies agreed within 0.13 meV per atom in nine of ten, but about one magnetic run in fifty ended in another state."}}, "run_times": {"relaxation_and_ground_state": ["The learned potential PET-MAD, first guess at the structure, which DFT may not use (12 atoms): 9 s on 4 vCPUs (AMD EPYC).", "r²SCAN+rVV10 single point, 3 runs (12 atoms): from 19 s (25 k-points, spin-polarised) to 27 s (60 k-points, light settings) on 4 vCPUs (Intel Xeon), summing to 67 s.", "r²SCAN+rVV10 single point (12 atoms, 60 k-points, spin-polarised, light settings): 8 s on 16 vCPUs (Intel Xeon).", "r²SCAN+rVV10 relaxation, 4 runs (12 atoms): from 14 s (225 k-points, 6 steps) to 42 s (96 k-points, 8 steps) on 16 vCPUs, summing to 2.0 min.", "r²SCAN+rVV10 single point with band energies (12 atoms, 108 k-points, bands at 178 k-points): 7 s on 16 vCPUs (AMD EPYC).", "Together these used 41 vCPU-minutes."]}}